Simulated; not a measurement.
{"material": "amorphous Hf₈₀Zr₁₁Al₉ oxide", "family": "amorphous high-κ oxides", "design": {"base": "Hf", "second": "Al", "second_percent": 9, "third": "Zr", "third_percent": 11, "fourth": null, "fourth_percent": 0, "nitrogen": 0}, "nominal_atomic_percent": {"Al": 3.05, "Hf": 27.07, "O": 66.16, "Zr": 3.72}, "method": "One cell of this glass, which learned potentials quenched from the melt and DFT then relaxed. One cell's values scatter about the glass's. Springs kept the hot anions from pairing. So fast a quench leaves more disorder than a real glass has, and the composition may really crystallise or unmix. VASP then calculated the cells in r²SCAN+rVV10 at one k-point, without spin. A cell counts as relaxed if no force is over 0.15 eV/Å. A learned potential proposes how the ions follow a strain or a field, and directions in which it slides are pinned. That can leave one cell's modulus a fifth too high. The moduli are Voigt's averages, an upper bound. Neighbours are counted within 1.32 times the cation's usual distance to its three nearest anions, and their means are over the cations. The mean bond length averages each kind of bond's median. The formation energy is from the elements' crystals and molecules, whose runs had their own cutoff and k-meshes, with no correction. The electrons' responses are plain r²SCAN's. The spectrum is of independent electrons on a finer mesh, with the empty bands raised by HSE06's shift. Tauc's line is fitted where α is 30,000 to 200,000 per cm, and no gap is given where it ends well below the cells' lowest transitions. The index is at 633 nm, from ε∞ in a finite field, with that spectrum's dispersion.", "check_against_measurements": {"summary": "Against measurements on dense films and bulk glasses of oxides and oxynitrides, this method's mean error, and its root-mean-square error in a change, were: density 1% low and 5% (45 cases); Young's modulus 18% low and 21% (29 cases); index 1% high and 3% (34 cases); dielectric constant κ 3% low and 37% (76 cases); Tauc gap 13% low and 23% (31 cases, and 1 with no value). Over amorphous materials of all sorts, they were 1% high and 2% for 50 bond lengths, and 1% high and 13% for 53 coordination numbers. No formation energy or thermal conductivity was compared.", "properties": {"density": {"bar": "met", "least_change_taken_as_resolved": "12%"}, "Young's modulus": {"bar": "missed, with an error in a change of 21% (23% among films), against a bar of 11% and 64% for predicting no change", "least_change_taken_as_resolved": "26%"}, "refractive index": {"bar": "missed, with an error in a change of 4.1% among films, against a bar of 3.5% and 19% for predicting no change", "least_change_taken_as_resolved": "7%"}, "dielectric constant κ": {"bar": "missed, with an error in a change of 37% (45% among films), against a bar of 15% and 90% for predicting no change", "least_change_taken_as_resolved": "57%"}, "Tauc gap": {"bar": "missed, with an error in a change of 23%, against a bar of 9% and 39% for predicting no change", "least_change_taken_as_resolved": "26%"}, "mean bond length": {"bar": "missed, with an error in a change of 2.7% among films, against a bar of 2% and 22% for predicting no change", "least_change_taken_as_resolved": "4%"}, "mean coordination number": {"bar": "missed, with an error in a change of 13% (15% among films), against a bar of 10% and 69% for predicting no change", "least_change_taken_as_resolved": "17%"}}}, "atoms_in_the_cell": {"Al": 4, "Hf": 27, "O": 66, "Zr": 3}, "density_g_per_cm3": 8.896, "youngs_modulus_gpa": 154.959, "mean_coordination": 6.441, "mean_bond_length_angstrom": 2.089, "formation_energy_ev_per_atom": -3.68, "static_dielectric_constant": 21.075, "refractive_index": 2.103, "tauc_gap_ev": 5.417, "bulk_modulus_gpa": 167.614, "shear_modulus_gpa": 57.566, "electronic_dielectric_constant": 4.294, "hse06_gap_between_levels_at_gamma_ev": 5.242, "failures": [], "structure_from_the_learned_potential": {"cubic_cell_side_angstrom": 10.55, "positions_angstrom": {"Al": [[9.94, 9.207, 8.824], [3.264, 1.593, 3.712], [4.14, 3.069, 6.242], [1.0, 10.424, 0.386]], "Hf": [[2.185, 0.679, 7.843], [6.112, 6.454, 6.322], [1.696, 7.731, 7.458], [10.096, 2.465, 0.042], [5.059, 10.45, 6.213], [3.276, 1.745, 0.614], [5.82, 3.95, 3.747], [3.29, 4.811, 1.771], [3.237, 9.111, 3.084], [0.631, 7.186, 3.653], [4.585, 8.174, 8.482], [5.947, 0.179, 2.568], [8.974, 8.79, 1.242], [6.591, 2.98, 0.798], [6.783, 3.056, 7.851], [8.872, 5.021, 5.412], [5.634, 7.044, 2.932], [8.704, 6.341, 8.214], [0.831, 3.765, 7.21], [6.74, 10.298, 9.841], [6.35, 6.486, 10.348], [1.721, 7.553, 0.508], [7.917, 1.713, 4.725], [8.95, 5.549, 1.701], [0.657, 3.265, 3.363], [10.54, 0.044, 3.81], [8.184, 9.02, 5.622]], "O": [[9.87, 5.135, 7.183], [3.623, 1.364, 6.668], [10.274, 0.557, 9.53], [9.556, 5.84, 3.67], [10.389, 7.167, 1.632], [10.247, 10.244, 1.843], [5.556, 1.134, 0.412], [5.702, 8.441, 10.212], [6.641, 2.019, 3.067], [0.831, 9.629, 7.685], [4.092, 10.516, 4.429], [3.664, 3.576, 0.027], [2.634, 0.417, 9.775], [1.759, 5.617, 8.001], [4.072, 6.816, 6.87], [1.47, 6.963, 5.548], [7.655, 3.717, 4.558], [2.558, 2.993, 2.448], [4.148, 7.641, 4.282], [0.276, 8.846, 10.371], [6.737, 6.153, 4.366], [7.531, 7.276, 1.73], [10.306, 7.511, 8.254], [9.475, 8.649, 3.982], [5.07, 4.724, 5.677], [4.799, 3.453, 7.871], [2.614, 4.032, 6.079], [1.707, 5.168, 3.516], [4.342, 5.38, 3.433], [2.234, 5.619, 0.22], [6.75, 7.098, 8.282], [7.353, 4.923, 7.07], [2.152, 2.903, 8.54], [1.431, 9.15, 4.01], [5.151, 8.892, 2.319], [4.365, 2.686, 4.496], [7.52, 1.374, 8.791], [4.693, 6.119, 9.265], [4.98, 6.172, 1.249], [8.4, 7.047, 6.154], [7.254, 4.572, 1.986], [8.402, 9.005, 9.894], [3.324, 9.346, 7.16], [9.296, 0.293, 5.462], [8.488, 2.583, 6.586], [0.681, 1.672, 6.869], [2.711, 7.938, 9.27], [5.504, 10.065, 8.269], [6.204, 1.62, 6.237], [2.275, 9.42, 1.257], [1.208, 1.607, 0.89], [8.692, 9.687, 7.512], [8.356, 2.127, 0.739], [1.529, 1.407, 4.044], [9.59, 1.9, 3.483], [2.37, 7.246, 2.42], [4.964, 3.47, 1.956], [6.178, 8.6, 6.093], [10.3, 3.994, 1.551], [7.409, 10.092, 1.401], [3.85, 0.71, 2.259], [6.999, 10.329, 4.351], [0.021, 3.851, 5.186], [9.931, 3.088, 8.753], [6.652, 4.052, 9.698], [8.49, 5.968, 10.212]], "Zr": [[9.419, 1.142, 7.597], [3.307, 4.672, 8.915], [3.194, 5.785, 5.109]]}}, "structure_relaxed_by_dft": {"cubic_cell_side_angstrom": 10.531, "positions_angstrom": {"Al": [[9.932, 9.195, 8.808], [3.255, 1.577, 3.716], [4.142, 3.061, 6.233], [1.02, 10.412, 0.395]], "Hf": [[2.179, 0.697, 7.841], [6.082, 6.449, 6.315], [1.705, 7.718, 7.432], [10.087, 2.455, 0.04], [5.052, 10.44, 6.213], [3.287, 1.754, 0.64], [5.805, 3.928, 3.734], [3.28, 4.814, 1.758], [3.235, 9.083, 3.087], [0.633, 7.156, 3.634], [4.574, 8.171, 8.484], [5.934, 0.179, 2.566], [8.965, 8.779, 1.248], [6.576, 2.974, 0.804], [6.785, 3.067, 7.839], [8.844, 5.016, 5.406], [5.641, 7.016, 2.92], [8.695, 6.359, 8.198], [0.811, 3.767, 7.177], [6.735, 10.275, 9.83], [6.342, 6.451, 10.318], [1.71, 7.538, 0.502], [7.896, 1.716, 4.718], [8.933, 5.541, 1.697], [0.654, 3.247, 3.343], [10.515, 0.041, 3.81], [8.161, 8.999, 5.605]], "O": [[9.838, 5.129, 7.178], [3.63, 1.369, 6.672], [10.261, 0.555, 9.507], [9.53, 5.833, 3.659], [10.378, 7.144, 1.62], [10.247, 10.232, 1.839], [5.544, 1.127, 0.423], [5.7, 8.429, 10.198], [6.636, 2.023, 3.046], [0.835, 9.619, 7.663], [4.055, 10.488, 4.442], [3.646, 3.58, 0.023], [2.621, 0.422, 9.779], [1.75, 5.605, 7.965], [4.045, 6.813, 6.861], [1.459, 6.943, 5.524], [7.634, 3.714, 4.548], [2.561, 2.98, 2.45], [4.144, 7.61, 4.286], [0.275, 8.841, 10.359], [6.741, 6.15, 4.373], [7.515, 7.253, 1.729], [10.317, 7.495, 8.258], [9.427, 8.642, 3.942], [5.057, 4.719, 5.659], [4.801, 3.453, 7.858], [2.612, 4.01, 6.067], [1.698, 5.152, 3.496], [4.342, 5.364, 3.418], [2.211, 5.602, 0.202], [6.727, 7.084, 8.265], [7.333, 4.929, 7.053], [2.138, 2.885, 8.518], [1.416, 9.115, 3.991], [5.157, 8.868, 2.334], [4.358, 2.669, 4.49], [7.504, 1.371, 8.766], [4.675, 6.115, 9.243], [4.97, 6.143, 1.237], [8.398, 7.042, 6.148], [7.227, 4.565, 1.99], [8.391, 8.986, 9.871], [3.326, 9.345, 7.157], [9.265, 0.29, 5.452], [8.484, 2.596, 6.566], [0.677, 1.673, 6.844], [2.696, 7.924, 9.252], [5.51, 10.051, 8.248], [6.192, 1.648, 6.22], [2.273, 9.394, 1.265], [1.208, 1.614, 0.91], [8.683, 9.647, 7.495], [8.337, 2.112, 0.723], [1.521, 1.395, 4.036], [9.568, 1.895, 3.474], [2.388, 7.208, 2.407], [4.933, 3.435, 1.946], [6.164, 8.584, 6.075], [10.275, 3.981, 1.541], [7.407, 10.074, 1.406], [3.844, 0.687, 2.27], [6.967, 10.322, 4.353], [0.016, 3.847, 5.168], [9.909, 3.084, 8.734], [6.644, 4.073, 9.692], [8.486, 5.969, 10.198]], "Zr": [[9.404, 1.139, 7.578], [3.291, 4.663, 8.892], [3.187, 5.765, 5.093]]}}, "run_times": ["melt and quench on the learned potential PET-MAD-S 1.6 (with VASP's single points, to correct its pressure), 6 runs (98 to 103 atoms): 5,572 to 10,737 s each on 4 vCPUs (AMD EPYC, Intel Xeon).", "r²SCAN+rVV10 relaxation in VASP, 6 runs (98 to 103 atoms): 286 to 463 s each on 16 vCPUs (AMD EPYC, Intel Xeon).", "r²SCAN response to a field in VASP, 4 runs (98 to 103 atoms): 1,055 to 2,575 s each on 16 vCPUs (AMD EPYC, Intel Xeon).", "r²SCAN+rVV10 force constants in VASP, 4 runs (98 to 103 atoms): 808 to 1,071 s each on 16 vCPUs (AMD EPYC).", "r²SCAN+rVV10 elastic constants in VASP, 5 runs (98 to 103 atoms): 805 to 1,424 s each on 16 vCPUs (AMD EPYC).", "HSE06 levels in VASP, 4 runs (98 to 103 atoms): 205 to 630 s each on 16 vCPUs (AMD EPYC).", "r²SCAN optical spectrum in VASP, 4 runs (98 to 103 atoms): 458 to 2,298 s each on 16 vCPUs (AMD EPYC, Intel Xeon).", "r²SCAN+rVV10 elastic constants in VASP, with no result: 928 s on 16 vCPUs (AMD EPYC)."]}